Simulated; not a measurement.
{"formula": "BaCaMgAsP", "space_group": "Cmc2_1", "property": "point defect", "of": {"defect": "O on As's site"}, "method": {"name": "r²SCAN+rVV10 supercell at one k-point, searched from several starting structures in PBEsol, corrected for its size, and set against HSE06's band edges", "program": "VASP 6.6.1, with our DFT code for the band edges and the permittivity, and pydefect 0.10.1 for the correction"}, "notes": ["Charges from +1 to −1 were calculated, in a supercell of 50 atoms whose images lie 11.3 Å apart. There, at one mean-value k-point, away from Γ, VASP relaxed ten defect structures with PBEsol, and then, with r²SCAN+rVV10, the best at each charge that the defect held. A relaxation stops, often at its first step in the second functional, once it is predicted to gain under 4 meV more in the first or 8 meV in the second, and that gain is counted. One that runs out of steps may have up to 50 meV left. The size correction (after Kumagai and Oba) uses a static permittivity of 14.7 to 17.4 by axis.", "O₂ is taken as no richer than at 1000 K and 1 bar, and all else is at 0 K.", "Only the nearest neighbours are listed, so longer bonds may be left out."], "caution": "Some of these results are doubtful; see the notes after them.", "values": {"host_band_gap_eV": 1.31, "stable_charges": [1, 0], "further_charges_may_be_stable": true, "transition_levels": [{"charges": "+1/0", "above_valence_band_eV": 1.29, "below_conduction_band_eV": 0.02, "kind": "shallow donor"}], "formation_energy_with_fermi_level_at_valence_band_top_eV": {"+1": 1.18, "0": 2.47}, "formation_energy_with_fermi_level_in_mid_gap_eV": 1.83, "growth_for_these_energies": {"favours_the_defect": "most", "chemical_potentials_from_elements_at_0_K_eV": {"O": -6.05, "As": -2.63}, "in_equilibrium_with": ["solid BaCaMgAs₂ from OQMD", "solid BaCaMgP₂ from OQMD", "solid Ba₂Mg₁₇ from the Materials Project", "solid MgO from the Materials Project", "solid CaMg₂P₂ (structure by analogy)", "solid Ba₂Ca₂As₂O from Alexandria"]}}, "structure": {"cell": {"a": 4.394, "b": 17.381, "c": 7.118}, "sites": [["Ba", "4a", 0, 0.2018, 0], ["Ca", "4a", 0, 0.0287, 0.309], ["Mg", "4a", 0, 0.4066, 0.1412], ["As", "4a", 0, 0.4443, 0.5171], ["P", "4a", 0, 0.1613, 0.5511]], "relaxed_in": "r²SCAN+rVV10", "starting_structure": "a calculated one from the Open Quantum Materials Database"}, "ground_state": {"method": "r²SCAN+rVV10", "program": "our DFT code", "energy_above_hull_meV_per_atom": 4, "magnetic_order": "none"}, "notes_on_the_results": {"notes": ["Aligned by the mean electrostatic potential, HSE06's valence-band top lies 0.21 eV below r²SCAN+rVV10's, and its conduction-band bottom 0.11 eV above r²SCAN+rVV10's, whose gap is 1.00 eV with the supercell's settings. Unless it is said below, a deep level stays put while those edges move, so its depth changes by that edge's shift.", "The level (+1/0) is shallow: no deeper state of its electron was found by a search that began in PBEsol, and a hydrogen-like model with a calculated band mass of 0.36 free-electron masses binds it by roughly 0.019 eV.", "At a charge of +1, it has 2 Mg at 2.09 to 2.14 Å and 2 Ca at 2.39 Å, where As had 2 Mg at 2.75 Å, 4 Ca at 3.03 to 3.06 Å and 2 Ba at 3.36 Å (of which 2 Ba are now 4.03 Å away and 2 Ca are now 3.58 to 3.62 Å away), and lies 0.9 Å off the site.", "These energies put the crystal 4 meV per atom above its competing phases of other formulas, which is within the functional's error, so it is taken as level with them, which narrows the chemical potentials' range or fixes them.", "At a charge of −1 the extra electrons spread widely from each of the search's usual starting structures that settled in PBEsol, whose conduction band lies too low. So four distorted starting structures were relaxed again at a k-point where that band lies 0.25 eV higher. None gave a settled structure with those electrons localised in the gap. A DX centre isn't ruled out.", "The remaining notes are on the crystal's structure and ground state.", "At its size, the gap in r²SCAN+rVV10 is typically 20 to 40% too narrow, by our tests, and can be under half the real one."], "on_the_method": {"known_error": "Twenty donors' levels were 0.15 eV from measured ones on average, but the seven deeper than 0.1 eV were 0.4 off and the worst 1.4; formation energies were 0.5 eV off for Schottky and Frenkel pairs, nearly all in halides, and a like calculation of neutral oxygen vacancies was 0.8 eV off."}}, "run_times": {"this_property": ["Our DFT code, r²SCAN single point, 2 runs (10 atoms): 15 s (40 k-points) and 27 s (162 k-points) on 4 vCPUs (AMD EPYC).", "Our DFT code, r²SCAN single point with band energies, 2 runs (10 atoms, 40 k-points): 12 s (bands at 8 k-points) and 29 s (bands at 63 k-points) on 4 vCPUs (AMD EPYC).", "Our DFT code, HSE06 single point with band energies (10 atoms, 48 k-points, bands at 2 k-points): 2.2 min on 16 vCPUs (Intel Xeon).", "Our DFT code, r²SCAN single point with band energies (10 atoms, 80 k-points, bands at 4 k-points): 15 s on 4 vCPUs (Intel Xeon).", "Our DFT code, r²SCAN DFPT Γ-point phonons, permittivity and Born charges with their ground state (10 atoms, 120 k-points, further k-points of its own for the field's response): 2.9 min on 16 vCPUs (Intel Xeon).", "pydefect, finite-size charge corrections, 9 runs: 2 to 3 s each on 4 vCPUs, summing to 20 s.", "Its runs, timed or not, include those on the perfect crystal, and any on an element, but not those behind its hull of competing phases."]}}